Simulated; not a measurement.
{"formula": "Sr2Te2S5", "space_group": "P-1", "property": "effective masses", "method": {"name": "r²SCAN+rVV10 without spin–orbit coupling or phonons, as the bare bands' conductivity masses, averaged over each edge's carriers at 300 K", "program": "The DFT code and BoltzTraP2 26.3.1", "known_error": "In our tests against HSE06 with spin–orbit coupling, r²SCAN's mean masses were 8% off for the electrons of 12 semiconductors and 13% off for the holes of nine, which were mostly too light."}, "notes": ["A carrier's mass is the harmonic mean over directions.", "The distance to the next band is the least at one k-point, among the states within 0.1 eV of the edge.", "Coordinates of k are in the reciprocal axes of the conventional cell.", "The remaining notes are on the crystal's structure and ground state.", "Without spin–orbit coupling, a narrow gap in r²SCAN+rVV10 of a compound of Sb, Te, Hg or Tl can be too wide as well as too narrow."], "caution": "Some of these results are doubtful; see the notes after them.", "values": {"electron_mass_mₑ": 0.7, "electron_masses_by_direction_mₑ": {"at 12° from b": 0.38, "at 19° from the normal to the ab plane": 0.71, "at 22° from a": 3.8}, "electron_density_of_states_mass_mₑ": 1.0, "effective_density_of_conduction_states_at_300_K_per_cm3": 2.6e+19, "conduction_bottom_at": "zone-boundary point k = (0, 0.5, 0.5)", "distance_to_the_next_conduction_band_eV": 0.42, "hole_mass_mₑ": 1.5, "hole_masses_by_direction_mₑ": {"at 12° from the normal to the bc plane": 0.85, "at 13° from [111]": 1.8, "at 15° from [01−1]": 4.4}, "hole_density_of_states_mass_mₑ": 3.7, "effective_density_of_valence_states_at_300_K_per_cm3": 1.8e+20, "valence_top_at": "near k = (−0.42, 0.15, 0.25)", "distance_to_the_next_valence_band_eV": 0.84}, "structure": {"cell": {"a": 5.747, "b": 5.952, "c": 7.972, "alpha": 66.98, "beta": 79.7, "gamma": 84.4}, "sites": [["Sr", "2i", 0.3224, 0.6337, 0.2281], ["Te", "2i", 0.2268, 0.9337, 0.6986], ["S", "1a", 0, 0, 0], ["S", "2i", 0.196, 0.5766, 0.6333], ["S", "2i", 0.4153, 0.1601, 0.1716]], "relaxed_in": "r²SCAN+rVV10", "starting_structure": "a calculated one from the Alexandria database"}, "ground_state": {"method": "r²SCAN+rVV10", "program": "dft", "energy_above_hull_meV_per_atom": 86, "magnetic_order": "none"}, "notes_on_the_results": {"notes": ["HSE06 puts the valence top near k = (0.51, −0.18, 0.24), so the holes' masses may differ from these."]}, "run_times": {"this_property": ["r²SCAN+rVV10 single point with band energies, 6 runs (9 atoms, 96 k-points): from 8 s (bands at 1 k-point) to 15 s (bands at 264 k-points) on 16 vCPUs (AMD EPYC), summing to 75 s.", "BoltzTraP2, band interpolation and Boltzmann transport (9 atoms, 3 bands, 630 irreducible k-points): 11 s on 4 vCPUs (AMD EPYC).", "Together these used 21 vCPU-minutes."]}}